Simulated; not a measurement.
{"formula": "Mg6AuGa2", "space_group": "Immm", "property": "orbital make-up of the electronic states", "method": {"name": "r²SCAN, with Löwdin's projections of the states", "program": "our DFT code", "known_error": "In our tests on 61 crystals, our DFT code and VASP agreed within 0.05 eV on a centre and 1 point on a share nine times in ten, but another choice of orbitals often changes a share by 10 to 60% of itself, and typically moves a centre by 0.1 eV, or by 0.3 for an early metal's d and 0.7 for a metal's p."}, "notes": ["Our DFT code projects the states on free atoms' orbitals, made orthogonal by Löwdin's method, and our own script averages over energy, so counts and shares are approximate.", "A shell's centre is the mean energy of the middle 80% of its filled states, over all its element's atoms, and its marks are the means around their 10% and 90% points. Its count includes its share of the bonds, so a formally empty shell has one too.", "Energies are from the Fermi level, and states are counted down to −12 eV, or −17 for Ga 4s and Ga 4p. A shell may have gaps between its marks, so its centre is a mean and needn't be a level. Weight in a distant band can pull a mark far out, and the centre too.", "Densities of states are of both spins, and are converged to about 5%, except beside narrow peaks and in dips. Those at the Fermi level are averaged over about 0.1 eV, so beside a steep edge they take in its tail.", "These states are calculated without spin–orbit coupling, which would split Au 5d."], "caution": "Some of these results are doubtful; see the notes after them.", "structure": {"cell": {"a": 4.577, "b": 6.429, "c": 13.561}, "sites": [["Mg", "4g", 0, 0.2456, 0], ["Mg", "8l", 0, 0.2489, 0.3341], ["Au", "2b", 0, 0.5, 0.5], ["Ga", "4j", 0.5, 0, 0.3336]], "relaxed_in": "r²SCAN", "starting_structure": "a calculated one from the Alexandria database"}, "values": {"filled_shells": {"Au 5d": {"electrons_per_atom": 9.8, "centre_eV": -5.15, "lower_mark_eV": -5.4, "upper_mark_eV": -4.9}, "Ga 4s": {"electrons_per_atom": 1.7, "centre_eV": -6.31, "lower_mark_eV": -7.7, "upper_mark_eV": -2.3}, "Ga 4p": {"electrons_per_atom": 3.8, "centre_eV": -1.87, "lower_mark_eV": -3.8, "upper_mark_eV": -0.4}}, "states_at_the_fermi_level_per_eV_per_atom": 0.41, "mean_states_per_eV_per_atom_in_ranges_from_the_fermi_level": {"−1.5 to 0 eV": 0.42, "−0.3 to 0 eV": 0.39, "0 to 0.3 eV": 0.42, "0 to 1.5 eV": 0.33}, "shares_at_the_fermi_level_percent": {"Ga 4p": 44, "Ga 4s": 3, "the rest": 52}, "states_at_the_fermi_level_per_eV_per_atom_of_its_element": {"Au 5d": 0.018, "Ga 4s": 0.051, "Ga 4p": 0.82}}, "ground_state": {"method": "r²SCAN", "program": "our DFT code", "energy_above_hull_meV_per_atom": 69, "magnetic_order": "none"}, "notes_on_the_results": {"notes": ["Within 1.5 eV of the Fermi level the density of states, per eV and atom and averaged over about 0.1 eV, is highest (0.55) at −0.75 eV. It stays above half of that from −2.58 to +1.03 eV, which reaches beyond those 1.5 eV. Within 1.5 eV of the Fermi level it is lowest (0.17) at the upper end of that range.", "The rest of the states lies in shells that aren't named, such as most elements' outer s, or in no orbital, as between the atoms. At the Fermi level it is so large that the named shells are a poor description. Most metals' empty p shells aren't projected on, so their neighbours' counts and shares take in part of that weight.", "The remaining notes are on the crystal's structure and ground state.", "Another structure of this formula, one from Alexandria in space group P-62m, lies 62 meV per atom below the crystal."]}, "run_times": {"this_property": ["Our DFT code, r²SCAN single point with density of states (9 atoms, 8×8×8 k-mesh, 15×15×15 k-mesh for the density of states): 71 s on 16 vCPUs (Intel Xeon)."]}}